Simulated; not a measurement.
{"formula": "C25H25BrO5", "space_group": "P1", "property": "refractive index and optical absorption", "method": {"name": "r²SCAN+rVV10 by independent particles, moved to HSE06's gap, without excitons, local fields, phonons or spin–orbit coupling", "program": "dft", "known_error": "In our tests on three crystals of molecules or rare-gas atoms the refractive index was 6 to 9% too high, partly because their relaxed cells are denser than the measured ones."}, "notes": ["Local fields, which are strong in a molecule or a molecular ion, would lower the index most along its bonds, and can halve the birefringence, though they hardly changed a carbonate's.", "The onsets rest on HSE06's gap, which is too narrow in such crystals, and leave out excitons, which lower a real edge and so take back much of that error, or reverse it. In our two tests, that gap lay 0.3 and 0.4 eV above the measured edge of absorption.", "Coordinates of k are in the reciprocal axes of the conventional cell.", "The remaining notes are on the crystal's structure and ground state.", "In a crystal of molecules, the gap in r²SCAN+rVV10 was typically 35 to 45% narrower than by G₀W₀ in our tests."], "values": {"refractive_index_at_long_wavelengths": 1.71, "electronic_permittivity": 2.91, "refractive_index_at_589_nm": 1.75, "refractive_index_at_589_nm_by_polarisation": {"at 47° from c": 1.62, "nearly perpendicular to the ac plane": 1.77, "at 32° from a": 1.84}, "birefringence_at_long_wavelengths": 0.186, "birefringence_at_589_nm": 0.212, "abbe_number": 24, "onset_of_direct_absorption_at_1_per_μm_eV": 4.19, "onset_above_band_gap_eV": 0.01, "onset_of_direct_absorption_at_10_per_μm_eV": 4.54, "direct_absorption_at_589_nm_per_μm": 0, "efficiency_of_an_ideal_solar_cell_0.5_μm_thick_by_direct_absorption_percent": 0.0}, "structure": {"cell": {"a": 6.301, "b": 9.679, "c": 9.964, "alpha": 69.32, "beta": 75.98, "gamma": 79.95}, "sites": [["C", "1a", 0, 0, 0], ["C", "1a", -0.0109, 0.7378, 0.8104], ["C", "1a", 0.0141, 0.5066, 0.7696], ["C", "1a", 0.0394, 0.8022, 0.2413], ["C", "1a", 0.0724, 0.9441, 0.8666], ["C", "1a", 0.1809, 0.6887, 0.8669], ["C", "1a", 0.2074, 0.0567, 0.7383], ["C", "1a", 0.2022, 0.4559, 0.8311], ["C", "1a", 0.2427, 0.8048, 0.907], ["C", "1a", 0.2551, 0.2697, 0.4269], ["C", "1a", 0.2889, 0.5473, 0.8799], ["C", "1a", 0.3224, 0.0297, 0.3742], ["C", "1a", 0.3545, 0.1093, 0.4733], ["C", "1a", 0.5942, 0.0913, 0.4855], ["C", "1a", 0.6275, 0.7136, 0.28], ["C", "1a", 0.6994, 0.8349, 0.1612], ["C", "1a", 0.7049, 0.1891, 0.8869], ["C", "1a", 0.7365, 0.4446, 0.1354], ["C", "1a", 0.7636, 0.638, 0.3785], ["C", "1a", 0.8455, 0.1404, 0.9784], ["C", "1a", 0.8611, 0.2277, 0.0722], ["C", "1a", 0.8975, 0.889, 0.8176], ["C", "1a", 0.9088, 0.8779, 0.1375], ["C", "1a", 0.9048, 0.6466, 0.7595], ["C", "1a", 0.9689, 0.6822, 0.3625], ["H", "1a", 0.0716, 0.6246, 0.4425], ["H", "1a", 0.0798, 0.2739, 0.4298], ["H", "1a", 0.1509, 0.0257, 0.0179], ["H", "1a", 0.1489, 0.0371, 0.3713], ["H", "1a", 0.1992, 0.8385, 0.226], ["H", "1a", 0.2786, 0.3285, 0.4966], ["H", "1a", 0.277, 0.3447, 0.8389], ["H", "1a", 0.3329, 0.3256, 0.3141], ["H", "1a", 0.3865, 0.9132, 0.4127], ["H", "1a", 0.4094, 0.081, 0.2627], ["H", "1a", 0.4359, 0.5113, 0.9264], ["H", "1a", 0.4672, 0.678, 0.2955], ["H", "1a", 0.6199, 0.1494, 0.5551], ["H", "1a", 0.5885, 0.8951, 0.0874], ["H", "1a", 0.6156, 0.539, 0.1048], ["H", "1a", 0.601, 0.2915, 0.8815], ["H", "1a", 0.65, 0.9735, 0.529], ["H", "1a", 0.6951, 0.1354, 0.3769], ["H", "1a", 0.6876, 0.1308, 0.8161], ["H", "1a", 0.7085, 0.3913, 0.2537], ["H", "1a", 0.7423, 0.8799, 0.896], ["H", "1a", 0.7566, 0.6825, 0.7141], ["H", "1a", 0.9023, 0.4792, 0.0966], ["H", "1a", 0.8622, 0.9629, 0.7124], ["H", "1a", 0.9518, 0.4333, 0.7307], ["O", "1a", 0.2237, 0.0261, 0.6162], ["O", "1a", 0.2947, 0.1522, 0.7509], ["O", "1a", 0.3985, 0.8002, 0.9609], ["O", "1a", 0.7084, 0.3444, 0.0645], ["O", "1a", 0.9995, 0.198, 0.1468], ["Br", "1a", 0.6587, 0.4722, 0.5393]], "relaxed_in": "r²SCAN+rVV10", "starting_structure": "a measured one from the Crystallography Open Database"}, "ground_state": {"method": "r²SCAN+rVV10", "program": "dft", "energy_above_hull_meV_per_atom": 193, "magnetic_order": "none"}, "notes_on_the_results": {"notes": ["Every transition is moved up by 0.81 eV, which makes the least direct gap 4.19 eV, as in HSE06. That is also its band gap, to within 0.02 eV.", "The transition across r²SCAN+rVV10's least direct gap, at the zone-boundary point k = (0.5, 0.5, 0.5), is weak: its Kane energy 2|p|²/m is 0.13 eV, as a mean over polarisations. The first transition at that point whose mean Kane energy is 1 eV or more lies 1.47 eV higher.", "Some polarisation reaches 1 per μm at 4.19 eV, and at 4.56 eV all of them do, a spread of 0.37 eV. The first polarisation lies at 10° from a and the last at 48° from b, 77° apart. In between, the strongest absorption falls back to 0.06 per μm, at 4.47 eV.", "Up to 11 eV, the mean ε₂, smoothed by 0.1 eV, has 5 peaks, of which the lowest in energy and the most prominent are 2.1 at 4.7 eV, 3.3 at 5.6 eV, 3.9 at 6.1 eV and 1.1 at 7.6 eV.", "The remaining notes are on the crystal's structure and ground state.", "Its volume ends 5% smaller than in the measured structure from which it began. The calculation leaves out thermal and zero-point expansion."]}, "run_times": {"this_property": ["HSE06 single point with band energies (56 atoms, 12 k-points, bands at 6 k-points): 36 s on 16 vCPUs (AMD EPYC).", "r²SCAN+rVV10 single point with independent-particle optics (56 atoms, 36 k-points, 18-point k-mesh for the optics, 215 bands, k·p interpolation between the k-points): 44 s on 16 vCPUs (AMD EPYC).", "r²SCAN+rVV10 single point with independent-particle optics (56 atoms, 36 k-points, 1 k-point for the optics, 78 empty bands): 43 s on 16 vCPUs (AMD EPYC).", "Together these used 33 vCPU-minutes."]}}